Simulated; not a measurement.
{"material": "amorphous Al₀.₈Hf₀.₂O₁.₆ on monolayer MoSe₂", "family": "amorphous insulators on monolayer channels", "design": {"channel": "MoSe2", "host": "Al", "guest": "Hf", "share": 0.2, "nitrogen": 0}, "what": "one periodic stack of amorphous Al₀.₈Hf₀.₂O₁.₆ and monolayer MoSe₂, with two interfaces", "formula": "Al44Hf11Mo12H8O92Se24", "method": "A stack is periodic, with one perfect trigonal prismatic sheet of 12 formula units between the two faces of a film of the insulator. The film was melted and quenched alone by the learned potential PET-MAD, with every mass set to 25 u, and four hydrogens on each face, which extra anions balance (two H₂O in an oxide). Restraints kept it within 21 Å, the anions apart, and each hydrogen on an anion near its face. That potential, with D3's dispersion, laid the sheet on the film and set the stack's height. Then r²SCAN+rVV10 relaxed its atoms for up to about eight steps at Γ, and r²SCAN at one other k-point lined up the sheet and the film's middle by the potentials at their atoms. The insulator's edges are medians over 6 cells of the glass alone, which PET-MAD quenched and r²SCAN relaxed. They are from PBE0 with 1/ε∞ of exact exchange, in one snapshot of PET-MAD's zero-point and 300 K vibrations. The sheet is cut from the 2H crystal, as r²SCAN+rVV10 relaxes that. Its edges are the free sheet's in HSE06, each moved as spin–orbit coupling moves r²SCAN's. The code is our DFT code, but for the crystal, the spin–orbit shifts and the glass's ε∞, which are VASP's.", "check_against_measurements": {"summary": "This method failed its check, against 20 barriers for holes by photoemission on MoS₂ and WS₂ of one or more layers. A change of insulator was 1.31 eV off (root mean square), where 0.5 was allowed and predicting no change gives 1.28. The values were 1.0 eV off, and the worst, one each of TiO₂ and ZnO, 2.5 eV. Three changes of channel on silica were 0.95 eV off, against 0.57. Six conduction edges by internal photoemission were from 0.4 eV too low to 1.4 eV too high. These figures are from before hydrogen was tethered to the anions in the melt. The channel's gap, which the barrier for electrons subtracts, is unchecked, as are the density, the permittivity and the bonds.", "properties": {}}, "caveats": ["The barriers rest on the dipoles of the film's faces, which the potential and the assumed amount of hydrogen set, and the standard errors leave that out. The potential feels no long-range field, and nothing keeps a film unpolarised. So a stack's barriers are for the film's middle, between faces whose own can differ by 2 eV. An insulator that is grown on a sheet may meet it quite differently, and its screening of the sheet's gap isn't included.", "A stack has a gap if r²SCAN gives it over 0.3 eV at its one k-point. The others are averaged in, and the mean is unsound if they are the majority.", "By our own rule, a cell is partly crystallised if its cations' strongest Bragg peak is over half a perfect crystal's. Glassy ones have 0.15 to 0.4 of it, and some lie between.", "The hybrid's gaps of these glasses can miss those of real films by about 2 eV either way. Silica's is 9.9 eV against a measured 8.9 (Afanas'ev and Stesmans, 2000).", "The quick quench leaves defects in some films, such as molecules of water, or silicon with under four anions."], "this_stack": {"electron_barrier_ev": 2.643, "hole_barrier_ev": 2.635, "r2scan_gap_at_one_k_point_ev": 1.992}, "mean_of_all_stacks": {"electron_barrier_ev": 2.006, "hole_barrier_ev": 3.273, "percent_with_a_gap": 100.0}, "partly_crystallised": false, "strongest_bragg_peak_of_the_cations": 0.178, "closest_pair_across_without_hydrogen": {"atoms": "Se–O", "angstrom": 2.94}, "hydrogens_on_no_anion": 0, "oxygens_with_two_or_more_hydrogens": 0, "quench_ps": 14.4, "structure_from_learned_potential": {"lattice_angstrom": [[11.46, 0.0, 0.0], [-5.73, 9.924, 0.0], [0.0, 0.0, 25.42]], "sites_fractional": [["Mo", 0.1531, 0.6373, 0.0549], ["Se", 0.8194, 0.3023, 0.992], ["Se", 0.8194, 0.3032, 0.1199], ["Mo", 0.3198, 0.971, 0.0536], ["Se", 0.9859, 0.6353, 0.9906], ["Se", 0.9862, 0.639, 0.1201], ["Mo", 0.1537, 0.1378, 0.053], ["Se", 0.8186, 0.8044, 0.9889], ["Se", 0.8152, 0.8021, 0.1174], ["Mo", 0.3192, 0.4711, 0.0532], ["Se", 0.986, 0.138, 0.9886], ["Se", 0.986, 0.1352, 0.1183], ["Mo", 0.4855, 0.8044, 0.0537], ["Se", 0.1516, 0.4714, 0.9889], ["Se", 0.1546, 0.4712, 0.1196], ["Mo", 0.486, 0.3041, 0.0535], ["Se", 0.1519, 0.9697, 0.9887], ["Se", 0.1535, 0.9715, 0.118], ["Mo", 0.6501, 0.6363, 0.0528], ["Se", 0.3205, 0.3048, 0.9874], ["Se", 0.3193, 0.3046, 0.1183], ["Mo", 0.8174, 0.9705, 0.0536], ["Se", 0.4847, 0.6379, 0.9878], ["Se", 0.4851, 0.6374, 0.1184], ["Mo", 0.6507, 0.1352, 0.0549], ["Se", 0.3176, 0.803, 0.9888], ["Se", 0.3202, 0.8054, 0.1193], ["Mo", 0.8192, 0.4709, 0.0554], ["Se", 0.4867, 0.1371, 0.9888], ["Se", 0.4848, 0.1375, 0.1192], ["Mo", 0.9854, 0.8037, 0.054], ["Se", 0.6546, 0.4701, 0.9886], ["Se", 0.6507, 0.4714, 0.119], ["Mo", 0.9881, 0.3044, 0.0548], ["Se", 0.6517, 0.9713, 0.9884], ["Se", 0.6515, 0.9691, 0.1197], ["O", 0.1082, 0.6389, 0.3185], ["Hf", 0.3678, 0.8225, 0.5361], ["O", 0.1875, 0.4647, 0.3741], ["Al", 0.6628, 0.5657, 0.3448], ["O", 0.4991, 0.5394, 0.3407], ["O", 0.3227, 0.5035, 0.6461], ["O", 0.3245, 0.9944, 0.5389], ["O", 0.2405, 0.907, 0.6729], ["O", 0.3553, 0.685, 0.3389], ["O", 0.5627, 0.8021, 0.8491], ["Al", 0.9829, 0.4716, 0.6906], ["Al", 0.1445, 0.9063, 0.5379], ["O", 0.828, 0.2315, 0.5336], ["Hf", 0.2069, 0.5083, 0.5929], ["Al", 0.4003, 0.3503, 0.8444], ["O", 0.733, 0.1297, 0.624], ["O", 0.0438, 0.7603, 0.5845], ["Hf", 0.5372, 0.6432, 0.7998], ["Al", 0.4926, 0.2959, 0.6184], ["O", 0.0427, 0.3388, 0.4503], ["O", 0.2271, 0.2258, 0.8327], ["Al", 0.5968, 0.4575, 0.7041], ["O", 0.0336, 0.3957, 0.642], ["O", 0.0552, 0.8959, 0.4795], ["Hf", 0.6997, 0.9981, 0.5568], ["O", 0.6112, 0.3418, 0.7493], ["Al", 0.7621, 0.9023, 0.3521], ["O", 0.7639, 0.2647, 0.7928], ["Al", 0.239, 0.773, 0.3672], ["O", 0.7577, 0.6791, 0.5725], ["Al", 0.3486, 0.4237, 0.6968], ["O", 0.93, 0.2112, 0.7245], ["O", 0.8182, 0.407, 0.8806], ["Al", 0.3724, 0.0696, 0.8222], ["O", 0.2694, 0.217, 0.2761], ["O", 0.6458, 0.4506, 0.6378], ["Al", 0.0874, 0.8016, 0.8468], ["Al", 0.5607, 0.0616, 0.6437], ["O", 0.7474, 0.9914, 0.471], ["O", 0.9801, 0.988, 0.8568], ["Al", 0.0633, 0.4797, 0.4141], ["O", 0.246, 0.7067, 0.6038], ["Hf", 0.9094, 0.9521, 0.4748], ["O", 0.4694, 0.2376, 0.8489], ["O", 0.5003, 0.5244, 0.7353], ["O", 0.9816, 0.7262, 0.3829], ["O", 0.1194, 0.6685, 0.8505], ["Al", 0.8691, 0.9401, 0.8028], ["Al", 0.2996, 0.0706, 0.6938], ["Al", 0.9424, 0.8441, 0.3629], ["O", 0.0275, 0.3255, 0.8257], ["O", 0.8665, 0.9671, 0.5529], ["O", 0.1841, 0.4393, 0.267], ["Al", 0.4299, 0.1673, 0.529], ["Hf", 0.7388, 0.587, 0.5011], ["O", 0.8175, 0.9708, 0.291], ["O", 0.2137, 0.9734, 0.8527], ["O", 0.6231, 0.4398, 0.399], ["O", 0.3618, 0.1769, 0.3705], ["O", 0.6154, 0.8949, 0.3741], ["O", 0.5747, 0.489, 0.8396], ["Al", 0.0645, 0.1682, 0.7095], ["O", 0.0538, 0.4897, 0.5361], ["Al", 0.0014, 0.3235, 0.5182], ["O", 0.165, 0.1009, 0.6777], ["Hf", 0.8387, 0.6214, 0.6322], ["Al", 0.0377, 0.015, 0.6298], ["O", 0.9723, 0.903, 0.212], ["O", 0.1522, 0.6539, 0.4196], ["O", 0.8432, 0.5516, 0.8038], ["O", 0.968, 0.7758, 0.8955], ["Al", 0.9359, 0.5811, 0.3437], ["O", 0.1205, 0.1641, 0.4727], ["O", 0.7861, 0.5396, 0.3141], ["O", 0.2235, 0.8973, 0.4058], ["O", 0.7667, 0.7485, 0.3466], ["O", 0.0344, 0.1652, 0.2465], ["O", 0.7547, 0.7646, 0.7909], ["O", 0.9784, 0.1282, 0.6453], ["Al", 0.2015, 0.5532, 0.3131], ["O", 0.0491, 0.5083, 0.7529], ["Al", 0.1634, 0.2902, 0.2876], ["O", 0.909, 0.8457, 0.6444], ["O", 0.1407, 0.2206, 0.3536], ["Hf", 0.9895, 0.4981, 0.8233], ["Al", 0.9629, 0.9885, 0.2653], ["O", 0.8141, 0.3386, 0.685], ["Al", 0.4924, 0.8507, 0.3228], ["O", 0.7698, 0.6104, 0.7098], ["Hf", 0.6693, 0.3809, 0.8267], ["O", 0.0139, 0.0557, 0.7649], ["Al", 0.8917, 0.225, 0.6557], ["Al", 0.4777, 0.6341, 0.5007], ["Al", 0.6862, 0.246, 0.7288], ["O", 0.5065, 0.9612, 0.5859], ["O", 0.3306, 0.6095, 0.5314], ["O", 0.6213, 0.19, 0.3949], ["O", 0.9097, 0.9649, 0.3941], ["O", 0.7266, 0.3899, 0.4808], ["Al", 0.1579, 0.2884, 0.4208], ["O", 0.4603, 0.9292, 0.46], ["Al", 0.8816, 0.2057, 0.789], ["O", 0.665, 0.8675, 0.6145], ["O", 0.4206, 0.329, 0.6762], ["Al", 0.8572, 0.6934, 0.7678], ["O", 0.5507, 0.8142, 0.5178], ["O", 0.5499, 0.8672, 0.2601], ["Al", 0.1923, 0.2029, 0.5392], ["O", 0.0173, 0.8238, 0.7869], ["O", 0.7785, 0.0301, 0.8028], ["Al", 0.1514, 0.7636, 0.639], ["O", 0.1197, 0.0379, 0.5691], ["O", 0.2938, 0.0847, 0.7642], ["O", 0.4699, 0.9962, 0.821], ["Al", 0.1366, 0.0457, 0.8078], ["O", 0.2014, 0.328, 0.7364], ["O", 0.3618, 0.2556, 0.564], ["O", 0.7811, 0.7569, 0.4665], ["O", 0.544, 0.5285, 0.5039], ["O", 0.1751, 0.7649, 0.5088], ["Al", 0.7864, 0.8319, 0.599], ["Al", 0.2125, 0.1171, 0.337], ["Al", 0.4466, 0.324, 0.415], ["Al", 0.1867, 0.3459, 0.8053], ["O", 0.582, 0.2482, 0.5661], ["Al", 0.3919, 0.5586, 0.384], ["O", 0.0648, 0.9649, 0.3163], ["Al", 0.7238, 0.3572, 0.4128], ["Al", 0.5802, 0.872, 0.4462], ["O", 0.9358, 0.6334, 0.4801], ["O", 0.4658, 0.1452, 0.6568], ["O", 0.1314, 0.314, 0.5547], ["O", 0.4362, 0.2015, 0.4624], ["Hf", 0.5756, 0.941, 0.782], ["O", 0.4737, 0.6821, 0.4342], ["Al", 0.0836, 0.766, 0.4459], ["O", 0.0052, 0.6251, 0.6672], ["O", 0.3942, 0.9207, 0.3431], ["O", 0.3392, 0.3944, 0.4226], ["O", 0.844, 0.503, 0.5698], ["O", 0.4981, 0.7597, 0.7548], ["Hf", 0.4328, 0.0527, 0.4076], ["O", 0.3489, 0.477, 0.8276], ["Al", 0.0155, 0.6194, 0.5368], ["Al", 0.7509, 0.3338, 0.542], ["O", 0.5994, 0.0663, 0.717], ["O", 0.9011, 0.4427, 0.388], ["H", 0.2989, 0.2018, 0.2428], ["H", 0.6461, 0.9042, 0.2566], ["H", 0.9534, 0.8119, 0.2154], ["H", 0.9607, 0.18, 0.2379], ["H", 0.9655, 0.9144, 0.8811], ["H", 0.8114, 0.3521, 0.911], ["H", 0.8924, 0.6875, 0.9007], ["H", 0.581, 0.8259, 0.8856]]}, "structure_after_r2scan": {"lattice_angstrom": [[11.46, 0.0, 0.0], [-5.73, 9.924, 0.0], [0.0, 0.0, 25.42]], "sites_fractional": [["Mo", 0.1334, 0.573, 0.0548], ["Se", 0.7996, 0.2391, 0.9897], ["Se", 0.8004, 0.2394, 0.1197], ["Mo", 0.3007, 0.9064, 0.055], ["Se", 0.9676, 0.5748, 0.9898], ["Se", 0.9667, 0.5731, 0.1204], ["Mo", 0.1334, 0.0726, 0.0549], ["Se", 0.7981, 0.7384, 0.9902], ["Se", 0.7974, 0.7381, 0.1198], ["Mo", 0.2995, 0.4063, 0.0545], ["Se", 0.9669, 0.072, 0.9891], ["Se", 0.9657, 0.0731, 0.1193], ["Mo", 0.4661, 0.739, 0.0548], ["Se", 0.1336, 0.4071, 0.9887], ["Se", 0.1328, 0.4056, 0.12], ["Mo", 0.4668, 0.2391, 0.0546], ["Se", 0.1345, 0.9066, 0.9901], ["Se", 0.1345, 0.9066, 0.1204], ["Mo", 0.6312, 0.5714, 0.0547], ["Se", 0.3001, 0.2395, 0.9891], ["Se", 0.3002, 0.2398, 0.1201], ["Mo", 0.7991, 0.906, 0.0547], ["Se", 0.4658, 0.5724, 0.9889], ["Se", 0.4655, 0.5723, 0.1203], ["Mo", 0.6323, 0.0722, 0.0546], ["Se", 0.2998, 0.7396, 0.9892], ["Se", 0.3001, 0.7391, 0.1205], ["Mo", 0.8002, 0.407, 0.0547], ["Se", 0.466, 0.0724, 0.989], ["Se", 0.4671, 0.0729, 0.1203], ["Mo", 0.9669, 0.7404, 0.0551], ["Se", 0.6328, 0.4058, 0.9892], ["Se", 0.6331, 0.4058, 0.1201], ["Mo", 0.9674, 0.2397, 0.054], ["Se", 0.6324, 0.9056, 0.9893], ["Se", 0.6329, 0.906, 0.1202], ["O", 0.1123, 0.656, 0.3182], ["Hf", 0.372, 0.8379, 0.5359], ["O", 0.1934, 0.4827, 0.374], ["Al", 0.6682, 0.5844, 0.3448], ["O", 0.504, 0.5564, 0.3405], ["O", 0.3291, 0.5167, 0.6451], ["O", 0.3296, 0.0106, 0.5391], ["O", 0.2473, 0.922, 0.6731], ["O", 0.3598, 0.703, 0.3386], ["O", 0.5688, 0.8166, 0.8491], ["Al", 0.9861, 0.4863, 0.6905], ["Al", 0.1496, 0.9223, 0.5378], ["O", 0.834, 0.2483, 0.5336], ["Hf", 0.2126, 0.5241, 0.593], ["Al", 0.4058, 0.3634, 0.8419], ["O", 0.7381, 0.1439, 0.6239], ["O", 0.0499, 0.7768, 0.5846], ["Hf", 0.541, 0.6571, 0.8], ["Al", 0.4977, 0.3113, 0.6188], ["O", 0.048, 0.3554, 0.4497], ["O", 0.232, 0.2385, 0.8316], ["Al", 0.6024, 0.472, 0.7047], ["O", 0.0386, 0.4119, 0.642], ["O", 0.0595, 0.9118, 0.4795], ["Hf", 0.704, 0.0132, 0.5565], ["O", 0.6166, 0.3562, 0.75], ["Al", 0.7678, 0.922, 0.3519], ["O", 0.7679, 0.2775, 0.7925], ["Al", 0.2437, 0.7906, 0.3667], ["O", 0.7641, 0.6944, 0.572], ["Al", 0.3541, 0.4381, 0.6967], ["O", 0.9351, 0.2257, 0.7244], ["O", 0.8213, 0.4098, 0.8816], ["Al", 0.3767, 0.0819, 0.8228], ["O", 0.2747, 0.2336, 0.2753], ["O", 0.6502, 0.4669, 0.6379], ["Al", 0.0929, 0.8138, 0.8473], ["Al", 0.5659, 0.0759, 0.6438], ["O", 0.7511, 0.0077, 0.4712], ["O", 0.9845, 0.0004, 0.8564], ["Al", 0.0684, 0.4967, 0.414], ["O", 0.2497, 0.7213, 0.6038], ["Hf", 0.9144, 0.9684, 0.4745], ["O", 0.4735, 0.2506, 0.8488], ["O", 0.5062, 0.5398, 0.7351], ["O", 0.9839, 0.7424, 0.3831], ["O", 0.1254, 0.681, 0.8501], ["Al", 0.8732, 0.9536, 0.8024], ["Al", 0.3051, 0.0856, 0.694], ["Al", 0.9476, 0.8617, 0.3621], ["O", 0.0315, 0.3378, 0.8258], ["O", 0.8716, 0.9826, 0.5528], ["O", 0.1875, 0.4556, 0.2668], ["Al", 0.4356, 0.1836, 0.5291], ["Hf", 0.7432, 0.6034, 0.5005], ["O", 0.8234, 0.9937, 0.2915], ["O", 0.218, 0.9861, 0.8533], ["O", 0.6285, 0.4572, 0.3992], ["O", 0.3659, 0.1941, 0.3704], ["O", 0.6201, 0.9121, 0.3743], ["O", 0.5796, 0.5019, 0.8386], ["Al", 0.0693, 0.1824, 0.7094], ["O", 0.0593, 0.5061, 0.5356], ["Al", 0.0071, 0.3397, 0.5178], ["O", 0.1693, 0.114, 0.6778], ["Hf", 0.8432, 0.6365, 0.6325], ["Al", 0.0425, 0.0302, 0.6295], ["O", 0.9599, 0.906, 0.2124], ["O", 0.1571, 0.6711, 0.4192], ["O", 0.8471, 0.5656, 0.8073], ["O", 0.9709, 0.7842, 0.8955], ["Al", 0.9405, 0.5985, 0.3435], ["O", 0.1263, 0.1809, 0.4723], ["O", 0.7907, 0.5572, 0.3137], ["O", 0.2267, 0.9144, 0.4052], ["O", 0.7717, 0.7676, 0.3456], ["O", 0.0401, 0.1802, 0.2441], ["O", 0.7599, 0.7777, 0.7913], ["O", 0.9843, 0.1439, 0.6451], ["Al", 0.2065, 0.5707, 0.3126], ["O", 0.0492, 0.5214, 0.7533], ["Al", 0.1676, 0.3058, 0.2862], ["O", 0.9134, 0.8608, 0.644], ["O", 0.1451, 0.2374, 0.3525], ["Hf", 0.994, 0.5102, 0.8242], ["Al", 0.9639, 0.0035, 0.2642], ["O", 0.8179, 0.3529, 0.685], ["Al", 0.4972, 0.8682, 0.323], ["O", 0.7765, 0.6222, 0.7112], ["Hf", 0.6742, 0.3919, 0.8278], ["O", 0.0186, 0.069, 0.7647], ["Al", 0.8968, 0.24, 0.6556], ["Al", 0.4814, 0.6495, 0.5002], ["Al", 0.69, 0.2595, 0.7289], ["O", 0.5111, 0.9766, 0.5857], ["O", 0.3344, 0.6244, 0.5312], ["O", 0.6254, 0.2069, 0.3942], ["O", 0.9154, 0.9822, 0.394], ["O", 0.7318, 0.4056, 0.4808], ["Al", 0.1626, 0.3048, 0.42], ["O", 0.4646, 0.9464, 0.4596], ["Al", 0.8858, 0.2189, 0.7888], ["O", 0.6688, 0.8812, 0.6137], ["O", 0.4258, 0.3424, 0.677], ["Al", 0.8623, 0.7057, 0.7693], ["O", 0.5539, 0.8296, 0.5172], ["O", 0.5555, 0.8859, 0.2605], ["Al", 0.1975, 0.2191, 0.5389], ["O", 0.0232, 0.8367, 0.7873], ["O", 0.7828, 0.0432, 0.8025], ["Al", 0.1563, 0.779, 0.6392], ["O", 0.1252, 0.0541, 0.5688], ["O", 0.2985, 0.0966, 0.7645], ["O", 0.4767, 0.0115, 0.8211], ["Al", 0.1405, 0.0569, 0.8076], ["O", 0.2062, 0.3426, 0.7361], ["O", 0.3667, 0.271, 0.5643], ["O", 0.7855, 0.7735, 0.4661], ["O", 0.5483, 0.5443, 0.5036], ["O", 0.1798, 0.7813, 0.5084], ["Al", 0.7908, 0.8465, 0.5984], ["Al", 0.2173, 0.134, 0.336], ["Al", 0.4515, 0.341, 0.415], ["Al", 0.1905, 0.3586, 0.8052], ["O", 0.5876, 0.2647, 0.5662], ["Al", 0.3961, 0.5746, 0.3837], ["O", 0.069, 0.9819, 0.315], ["Al", 0.7287, 0.3736, 0.4127], ["Al", 0.5842, 0.8884, 0.446], ["O", 0.9402, 0.6495, 0.4804], ["O", 0.4716, 0.16, 0.6569], ["O", 0.1365, 0.33, 0.5546], ["O", 0.4406, 0.2181, 0.4625], ["Hf", 0.5799, 0.9535, 0.7821], ["O", 0.4773, 0.6983, 0.4338], ["Al", 0.0878, 0.782, 0.4456], ["O", 0.0102, 0.6406, 0.6672], ["O", 0.3993, 0.9388, 0.3427], ["O", 0.3437, 0.411, 0.4224], ["O", 0.8502, 0.5185, 0.5705], ["O", 0.4995, 0.7724, 0.755], ["Hf", 0.4368, 0.0696, 0.4075], ["O", 0.353, 0.4898, 0.8272], ["Al", 0.0206, 0.6356, 0.5369], ["Al", 0.7567, 0.3502, 0.5421], ["O", 0.6047, 0.0797, 0.7167], ["O", 0.9057, 0.4602, 0.388], ["H", 0.3055, 0.2195, 0.242], ["H", 0.6522, 0.9276, 0.2565], ["H", 0.9385, 0.8151, 0.2191], ["H", 0.9672, 0.1962, 0.2355], ["H", 0.97, 0.9285, 0.8814], ["H", 0.8111, 0.3414, 0.9067], ["H", 0.8885, 0.6992, 0.8947], ["H", 0.5918, 0.844, 0.8852]]}, "definitions": "The barrier for holes is the channel's valence edge less the insulator's, and that for electrons is the insulator's conduction edge less the channel's. By our own rule, the glass's valence edge passes over one filled level for every 20 anions, which in oxides usually puts it 0.2 to 0.7 eV under the highest, and with nitrogen can put it further. Its conduction edge passes over up to as many empty levels that are spread over fewer than ten atoms.", "run_times": ["r²SCAN and HSE06 on the channel in our DFT code, 2 runs (3 to 12 atoms): 10 to 58 s each on 16 vCPUs (AMD EPYC).", "melt, quench and vibrations of the glass with PET-MAD, 6 runs (117 atoms): 940 to 1,363 s each on 4 vCPUs (Intel Xeon).", "r²SCAN relaxation of the glass in our DFT code, 6 runs (117 atoms): 84 to 136 s each on 16 vCPUs (AMD EPYC).", "levels of the glass in our DFT code, once with HSE06 and twice with dielectric-dependent PBE0, 6 runs (117 atoms): 218 to 411 s each on 16 vCPUs (AMD EPYC).", "melt and quench of the film with PET-MAD, 16 runs (155 atoms): 2,540 to 5,944 s each on 4 vCPUs (AMD EPYC).", "relaxation of the sheet on the film with PET-MAD and D3, 16 runs (191 atoms): 430 to 1,486 s each on 4 vCPUs (AMD EPYC, Intel Xeon).", "r²SCAN+rVV10 relaxation of the stack in our DFT code, 16 runs (191 atoms): 97 to 291 s each on 16 vCPUs (AMD EPYC)."]}